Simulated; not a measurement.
{"formula": "AlCrTiO6", "space_group": "P4_2nm", "property": "plasma frequency and Fermi velocity", "method": {"name": "r²SCAN+U (U = 1 eV on Cr and 1.4 eV on Ti)", "program": "The DFT code and BoltzTraP2 26.3.1", "known_error": "In our tests on 28 metals, its plasma frequencies missed the measured ones by 13% in the median and were mostly too high, most of all in the magnets Fe and FeSn, at 1.7 and 2.6 times the measured."}, "notes": ["BoltzTraP2 interpolated the bands from 288 irreducible k-points. The sums over the Fermi surface are at 300 K, without spin–orbit coupling. The plasma frequency is Drude's, unscreened. All electrons are taken to have one mean free path λ, which isn't calculated. Correlations that make electrons heavier are left out.", "These figures depend on the U, and this method can leave a real Mott insulator metallic.", "These are the figures of the magnetic order that is given, and can change much with that order.", "The remaining notes are on the crystal's structure and ground state.", "r²SCAN+U can choose the wrong magnetic order, or give one to a crystal that really has none."], "caution": "Some of these results are doubtful; see the notes after them.", "structure": {"cell": {"a": 4.441, "c": 8.698}, "sites": [["Al", "2a", 0, 0, 0], ["Cr", "2a", 0, 0, 0.3296], ["Ti", "2a", 0, 0, 0.6598], ["O", "4c", 0.1904, 0.1904, 0.17], ["O", "4c", 0.2004, 0.2004, 0.4987], ["O", "4c", 0.2077, 0.2077, 0.84]], "relaxed_in": "r²SCAN+U (U = 1 eV on Cr and 1.4 eV on Ti)", "starting_structure": "a calculated one from the Alexandria database"}, "values": {"plasma_frequency_eV": 0.3, "rms_fermi_velocity_1e5_m_per_s": 0.93, "resistivity_times_mean_free_path_1e-16_ohm_m2": 559, "lowest_plasma_frequency_eV": 0.27, "highest_plasma_frequency_eV": 0.32, "resistivity_times_mean_free_path_along_best_axis_1e-16_ohm_m2": 505, "resistivity_times_mean_free_path_along_worst_axis_1e-16_ohm_m2": 712, "spin_polarisation_of_current_percent": 100}, "ground_state": {"method": "r²SCAN+U", "program": "dft", "energy_above_hull_meV_per_atom": 99, "magnetic_order": "ferromagnetic", "kind_of_order_is_decided_in_this_method": false}, "notes_on_the_results": {"notes": ["The plasma frequency is 0.32 eV in the ab plane and 0.27 along c, with a root mean square of 0.30.", "The resistivity times λ is 505 × 10⁻¹⁶ Ω m² in the ab plane and 712 along c, with a harmonic mean of 559.", "The mean plasma frequency is 0.30 eV for the majority spin and 0.00 eV for the minority spin, which add in squares. In these sums the two spins have 0.04 and 0.00 states per eV and atom. With one relaxation time, the current's spin polarisation is 100%, in favour of the majority spin.", "In this method it has few carriers, whose number rests on a slight overlap of the bands, so these figures are only rough.", "The remaining notes are on the crystal's structure and ground state.", "The magnetic order is undecided, since the lowest states are too close to rank with confidence.", "The crystal comes out as a metal with its U, which suits insulators: a U favours moments, and an order of charges or orbitals that would open a gap can be missed."]}, "run_times": {"this_property": ["r²SCAN+U single point with band energies, 5 runs (18 atoms, 512 k-points, spin-polarised): from 28 s (bands at 56 k-points) to 70 s (bands at 320 k-points) on 16 vCPUs (AMD EPYC), summing to 4.1 min.", "BoltzTraP2, band interpolation and Boltzmann transport, 3 runs (18 atoms, 6 bands): from 2 s (56 irreducible k-points) to 3 s (288 irreducible k-points) on 4 vCPUs (Intel Xeon), summing to 7 s.", "Together these used 66 vCPU-minutes."]}}